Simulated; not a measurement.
{"formula": "AgVI4", "space_group": "C2/m", "property": "band gap", "method": {"name": "HSE06, without phonons or spin–orbit coupling", "program": "dft", "known_error": "In our tests on 44 magnetic insulators of 3d metals, HSE06 missed the measured gap, mostly an edge of absorption, by 0.7 eV on average, and was usually too wide."}, "notes": ["The least direct gap is taken within one spin.", "Spin–orbit coupling, which is left out, may narrow or close this gap.", "In our tests on 207 iodides, it took 0.2 eV off the gap in the median, and up to 0.5.", "HSE06's band edges were sought on its k-mesh, at points where the ground state's bands lie at or near their edges, and where its own levels pointed to a narrower gap. So a place that symmetry doesn't fix is usually taken from those bands, and is only rough.", "HSE06 can hold up moments and open a false gap in a compound that is really a metal, as many with one d electron or a mixed valence are.", "HSE06 with spin–orbit coupling isn't set up here for magnets.", "Coordinates of k are in the reciprocal axes of the conventional cell.", "The remaining notes are on the crystal's structure and ground state.", "r²SCAN+U+rVV10 can choose the wrong magnetic order, or give one to a crystal that really has none."], "caution": "The crystal's structure or ground state is in some doubt; see the notes after the results.", "values": {"band_gap_eV": 0.15, "gap_type": "indirect", "valence_top_at": "zone-boundary point k = (1, 0, 0)", "conduction_bottom_at": "near k = (0, 0.4, 0)", "least_direct_gap_eV": 0.45, "least_direct_gap_at": "zone-boundary point k = (1, 0, 0)", "band_gap_with_spin_orbit_eV": null, "sizes_of_the_largest_moments_within_atomic_spheres_μB": {"V": 2.08}}, "structure": {"cell": {"a": 14.963, "b": 4.08, "c": 7.34, "beta": 118.61}, "sites": [["Ag", "2a", 0, 0, 0], ["V", "2d", 0, 0.5, 0.5], ["I", "4i", 0.1264, 0, 0.4817], ["I", "4i", 0.3817, 0, 0.0651]], "relaxed_in": "r²SCAN+U+rVV10 (U = 1 eV on V)", "starting_structure": "a calculated one from the Alexandria database"}, "ground_state": {"method": "r²SCAN+U+rVV10", "program": "dft", "energy_above_hull_meV_per_atom": 12, "band_gap_eV": 0.0, "band_gap_with_spin_orbit_eV": 0.0, "magnetic_order": "ferromagnetic"}, "notes_on_the_results": {"notes": ["Both edges belong to the majority spin.", "The remaining notes are on the crystal's structure and ground state.", "The crystal comes out as a metal with its U, which suits insulators: a U favours moments, and an order of charges or orbitals that would open a gap can be missed."]}, "run_times": {"this_property": ["HSE06 single point with band energies, 3 runs (6 atoms, 80 k-points, spin-polarised): from 73 s (bands at 5 k-points) to 85 s (bands at 12 k-points) on 16 vCPUs (Intel Xeon), summing to 3.9 min.", "PBEsol+U single point, 2 runs (6 atoms, 16 k-points, spin-polarised): 8 to 10 s each on 4 vCPUs (Intel Xeon).", "PBEsol+U search for the lowest filling of the orbitals (6 atoms, 16 k-points, spin-polarised, light settings): 9 s on 4 vCPUs (Intel Xeon).", "Together these used 64 vCPU-minutes."]}}